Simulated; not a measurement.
{"property": "formation energy and charge levels of a defect in a 2D semiconductor or insulator", "host": "monolayer MoTe₂ (2H)", "formula": "MoTe2", "defect": "C on a site of Te beside a vacancy on a site of Te across the layer", "symbol": "C_Te–v_Te(across)", "series": ["Atoms on a site of Te, beside a vacancy on a site of Te across the layer, in monolayer MoTe₂, with what is put in changing", "Monolayers with C on the site of an anion beside a vacancy on the site of an anion across the layer, with the host changing"], "method": "Plane-wave PAW DFT in our DFT code, on a free-standing monolayer that repeats only in its plane, with no symmetry and no vibrations. r²SCAN+rVV10 made 86 rough relaxations in a cell of 36 sites at one k-point, from different sites, remade bonds, random moves and net spins, and from the lowest neutral shapes among 120 relaxations in the learned potential PET-MAD and in another. r²SCAN+rVV10 relaxed the lowest few at each charge in the main cell of 108 sites at Γ, and HSE06, which has no dispersion here, relaxed the lowest few of those, and each charge's shape at the next. r²SCAN+rVV10 also tried HSE06's lowest. rev-vdW-DF2 relaxed only r²SCAN+rVV10's lowest, or failing that HSE06's. Each of these three functionals has its own lattice, which is held. Forces were brought under 0.025 eV/Å. The charges from −2 to +2 were tried. The screened hybrid is a single point on HSE06's structure. It is r²SCAN with a share of exact exchange that follows the sheet's calculated screening, from 5% at short range to 100% at long range. Spin–orbit coupling is only in the values that name it, which are single points with any moment along the normal. Each listed charge's lowest state in the main cell was tested by our DFT code's search for lower electronic states. A charged cell is corrected to a lone defect by our own form of the dielectric-slab correction (after Komsa and others, Phys. Rev. X 4, 031044), with r²SCAN+rVV10's static polarisabilities and the far atoms' potentials.", "lab_check_and_known_error": "This kind missed its lab check for levels, sites and ionisation energies, and passed it for the type of doping. The levels were measured by tunnelling in Mo and W dichalcogenides on substrates, while these sheets are free, and are themselves uncertain by 0.1 to 0.35 eV. With spin–orbit shifts added, HSE06's one-electron levels missed 21 measured depths by 0.30 eV on average (14% of the gap, against a mark of 10%), mostly by being shallower, and ordered 87% of clearly different pairs rightly. Its charge transition levels missed 12 by 0.29 eV (15%), the screened hybrid's by 0.27 (14%), and both ordered only 55% rightly. HSE06 had the measured type of doping in 24 of 26 cases, and the site, shape or spin in 10 of 14, some of them measured on thicker crystals, and two hosts' ionisation energies missed by 3% on average. Before doubtful measurements were set aside those were 25 of 29, 10 of 15 and, for three hosts, 6%. No formation energy was checked against a measurement. In r²SCAN+rVV10, and mostly in Mo and W dichalcogenides, a cell about twice as large moved formation energies and levels by 0.02 eV on average (under 1% of the mean energy or gap), though a shallow carrier's can move by 0.2. In that functional VASP repeated 49 formation energies to 0.02 eV on average (0.7% of their mean size), and 99 levels to under 0.01 eV (0.3% of the gap). In 59 cases from across this kind, a search with three times the starts found an HSE06 state that was over 0.1 eV lower (4% of a typical gap) at 10 of 195 charges, by up to 0.85 eV, though at none in a Mo or W dichalcogenide.", "definitions": "A defect counts as named while its guests stay near their sites and no other atom leaves its own by most of a bond. Other defects of the same atoms, such as swaps, weren't searched in full. Charge transition levels are thermodynamic, between the lowest shapes and spins found at each charge, and include the weakly screened energy of charging a sheet in vacuum. Of the band gaps, only the screened hybrid's and G₀W₀'s have that energy too, so a level just beyond another method's edge (a negative depth) can be inside a free sheet's gap. The screened hybrid's depths can be a few tenths of an eV too large, as its gap is mostly wider than G₀W₀'s and lacks spin–orbit coupling. A substrate or a dielectric would narrow the gap, and make donors and acceptors shallower. A carrier spreads over the cell if its mean weight on the outer half of the atoms is over 60% of that on all. A charge that is only such a carrier isn't counted, and a method that doesn't hold a charge has no value for its levels. A defect that is positive at mid-gap acts as a donor, and one that is negative as an acceptor, while a neutral one may still be a deep trap. There two charges are given where a level lies within 0.1 eV, and a neutral defect's spread carrier counts as given up. The screening length is 2π times the in-plane polarisability. One-electron levels are Kohn–Sham eigenvalues above that method's valence band, aligned by the far atoms with no charge correction. They're among the ten bands on either side of the last filled one, less those that spread over the cell. Without spin or spin–orbit coupling each holds two electrons. HSE06's solid reservoirs have r²SCAN+rVV10's cells, which are scaled to its own minimum unless they hold layers, chains or molecules. In a limit that is rich in one of the host's elements, the monolayer sets the other's, and no further compound is considered. A method in which the monolayer is unstable against its elements has no such limits. Heights count from the bent sheet, and nearest atoms are in Å from the defect's middle, with z along the normal. Moments are Hirshfeld's. A small v is a vacancy.", "notes": ["C_Te–v_Te(across)(-1) has opposed moments in HSE06, which favours them, so it may be a broken-symmetry stand-in for the true spin state. Its largest moment is 0.7 μB there, and 0.6 in r²SCAN+rVV10.", "C_Te–v_Te(across)(-2) has opposed moments in HSE06, which favours them, so it may be a broken-symmetry stand-in for the true spin state. Its largest moment is 1.0 μB there, and 0.8 in r²SCAN+rVV10.", "In HSE06 the level to the charge +2 lies well inside the valence band, and isn't listed."], "host_values": {"lattice_constants_Å": {"HSE06": [3.512], "r²SCAN+rVV10": [3.54], "rev-vdW-DF2": [3.538]}, "bonds_in_HSE06_Å": {"Mo–Te": [2.7]}, "band_gap_eV": {"HSE06": 1.57, "screened hybrid": 1.9, "r²SCAN+rVV10": 1.17, "rev-vdW-DF2": 1.11, "r²SCAN+rVV10 with spin–orbit coupling": 1.04, "G₀W₀ from r²SCAN, on HSE06's structure": 1.67}, "valence_band_from_the_vacuum_eV": {"HSE06": -5.22, "screened hybrid": -5.4, "r²SCAN+rVV10": -5.08, "rev-vdW-DF2": -5.08, "r²SCAN+rVV10 with spin–orbit coupling": -4.95}, "static_screening_length_in_r²SCAN+rVV10_Å": 67.6, "carriers_trapped_by_the_perfect_sheet": {"about": "In the same cells and methods, the sheet with no defect was searched for a pair of holes or of electrons that traps itself, from joined atoms and broken bonds, and in HSE06 for a single carrier, from a few distortions. A positive depth means that they are lower trapped than in the band, and a negative one that the state is metastable. No barrier to trapping was calculated, and none of this was checked against a measurement.", "states": [{"carriers": "an electron", "structure_in_HSE06": "No bond is made or broken. The largest moment is 0.78 μB, on Mo.", "transition": "(0/-1)", "below_the_conduction_band_eV": {"HSE06": -0.06, "screened hybrid": 0.02}}, {"carriers": "two electrons", "structure_in_HSE06": "No bond is made or broken. The largest moment is 0.80 μB, on Mo.", "transition": "(0/-2)", "below_the_conduction_band_eV": {"HSE06": -0.33, "screened hybrid": -0.24}}]}, "formation_energy_eV_per_formula_unit": {"HSE06": -1.0, "r²SCAN+rVV10": -0.66, "rev-vdW-DF2": -0.53}}, "formation_energy_when_neutral_eV": {"from graphite and solid Te (P3_121)": {"HSE06": 3.83, "r²SCAN+rVV10": 3.61, "rev-vdW-DF2": 3.44}, "on the two limits": "They are lower bounds, since a guest's own compounds with the host's elements may form first, which can raise them by several eV.", "Mo-rich, with C from graphite": {"HSE06": 2.83, "r²SCAN+rVV10": 2.95, "rev-vdW-DF2": 2.91}, "Te-rich, with C from graphite": {"HSE06": 3.83, "r²SCAN+rVV10": 3.61, "rev-vdW-DF2": 3.44}}, "energy_to_part_it_into_its_two_neutral_defects_eV": {"HSE06": 1.48, "r²SCAN+rVV10": 1.46, "rev-vdW-DF2": 1.29}, "charge_with_the_Fermi_level_at_mid_gap": {"HSE06": "0", "screened hybrid": "0", "r²SCAN+rVV10": "0", "rev-vdW-DF2": "0"}, "charges_stable_within_the_gap": {"HSE06": [0, -1], "screened hybrid": [1, 0, -1]}, "charge_transition_levels": [{"transition": "(+1/0)", "from_the_vacuum_eV": {"HSE06": -5.25, "screened hybrid": -5.22, "r²SCAN+rVV10": -5.23, "rev-vdW-DF2": -5.29, "r²SCAN+rVV10 with spin–orbit coupling": -5.2}, "above_the_valence_band_eV": {"HSE06": -0.04, "screened hybrid": 0.18, "r²SCAN+rVV10": -0.15, "rev-vdW-DF2": -0.21, "r²SCAN+rVV10 with spin–orbit coupling": -0.25}, "below_the_conduction_band_eV": {"HSE06": 1.6, "screened hybrid": 1.73, "r²SCAN+rVV10": 1.32, "rev-vdW-DF2": 1.32, "r²SCAN+rVV10 with spin–orbit coupling": 1.29}}, {"transition": "(0/-1)", "from_the_vacuum_eV": {"HSE06": -4.06, "screened hybrid": -4.02, "r²SCAN+rVV10": -4.05, "rev-vdW-DF2": -4.02, "r²SCAN+rVV10 with spin–orbit coupling": -4.04}, "above_the_valence_band_eV": {"HSE06": 1.16, "screened hybrid": 1.38, "r²SCAN+rVV10": 1.02, "rev-vdW-DF2": 1.06, "r²SCAN+rVV10 with spin–orbit coupling": 0.91}, "below_the_conduction_band_eV": {"HSE06": 0.41, "screened hybrid": 0.53, "r²SCAN+rVV10": 0.15, "rev-vdW-DF2": 0.04, "r²SCAN+rVV10 with spin–orbit coupling": 0.13}}, {"transition": "(-1/-2)", "from_the_vacuum_eV": {"HSE06": -3.46, "screened hybrid": -3.4, "r²SCAN+rVV10": -3.41, "rev-vdW-DF2": -3.31, "r²SCAN+rVV10 with spin–orbit coupling": -3.4}, "above_the_valence_band_eV": {"HSE06": 1.76, "screened hybrid": 2.0, "r²SCAN+rVV10": 1.66, "rev-vdW-DF2": 1.77, "r²SCAN+rVV10 with spin–orbit coupling": 1.55}, "below_the_conduction_band_eV": {"HSE06": -0.19, "screened hybrid": -0.09, "r²SCAN+rVV10": -0.49, "rev-vdW-DF2": -0.66, "r²SCAN+rVV10 with spin–orbit coupling": -0.51}, "notes_on_the_results": {"caution": ["In HSE06 and the screened hybrid the perfect sheet's own level for trapped electrons is deeper than this one or within 0.2 eV of it, so in this step the defect holds them little better, if at all."]}}], "agreement_of_the_methods": "HSE06, r²SCAN+rVV10 and rev-vdW-DF2 agree on the sign of the formation energy from the elements, and span 0.39 eV, or 10% of the largest. HSE06, screened hybrid, r²SCAN+rVV10 and rev-vdW-DF2 agree on its charge at mid-gap. From the vacuum, the 4 functionals' (+1/0) levels span 0.07 eV, or 4% of HSE06's gap. From the vacuum, the 4 functionals' (0/-1) levels span 0.04 eV, or 3% of HSE06's gap. From the vacuum, the 4 functionals' (-1/-2) levels span 0.15 eV, or 10% of HSE06's gap.", "states": [{"charge": 1, "method": "HSE06", "net_spin_μB": 1, "structure": "One C lies 1.50 Å inwards and 0.06 Å sideways from a site of Te, with 3 Mo at 1.92 and 1.96 (×2) Å. A site of Te is empty, and around it Mo–Mo is 3.21 and 3.39 (×2) Å, against 3.51 Å in the perfect sheet. The two sites are 3.58 Å apart, one above the other.", "largest_moments_μB": ["Mo 0.49", "Mo 0.48", "Mo -0.09"], "Bader_charges_e": ["C -1.27"], "one_electron_levels_in_the_gap_eV": {"HSE06": ["1.05: up, empty, 66% on Mo, 29% on Te, 5% on C", "1.15: up, empty, 71% on Mo, 25% on Te", "1.30: up, empty, 75% on Mo, 22% on Te", "1.33: up, empty, 74% on Mo, 23% on Te", "0.57: down, empty, 67% on Mo, 28% on Te, 6% on C", "1.15: down, empty, 66% on Mo, 29% on Te, 5% on C", "1.45 (×2): down, empty, 75% on Mo, 23% on Te"], "r²SCAN+rVV10 with spin–orbit coupling": ["0.17: empty", "0.56: empty", "0.65 (×2): empty", "0.83 (×2): empty", "0.87: empty"]}, "charge_correction_eV": 0.64, "nearest_atoms": ["C -0.03 0.02 0.29", "Mo -1.68 0.96 -0.02", "Mo 1.71 0.86 0.00", "Mo 0.11 -1.91 0.00", "Te 1.74 2.92 1.76", "Te -1.66 -2.97 1.76", "Te 1.74 2.93 -1.76", "Te -1.67 -2.98 -1.76", "Te -1.75 2.96 1.79", "Te -3.44 0.03 1.79", "Te 1.75 -3.01 1.81", "Te 3.48 -0.01 1.81", "Te -1.74 2.99 -1.81", "Te 1.76 -3.01 -1.81", "Te -3.46 0.01 -1.81", "Te 3.49 -0.02 -1.81", "Mo -0.01 3.99 0.00", "Mo -3.46 -1.99 0.00", "Mo 3.50 -2.02 0.01"]}, {"charge": 0, "method": "HSE06", "net_spin_μB": 0, "structure": "One C lies 1.28 Å inwards from a site of Te, with 3 Mo at 1.95 Å. A site of Te is empty, and around it Mo–Mo is 3.26 Å, against 3.51 Å in the perfect sheet. The two sites are 3.58 Å apart, one above the other.", "Bader_charges_e": ["C -1.24"], "one_electron_levels_in_the_gap_eV": {"HSE06": ["1.37 (×2): empty, 69% on Mo, 28% on Te"], "r²SCAN+rVV10 with spin–orbit coupling": ["0.82 (×4): empty"]}, "nearest_atoms": ["C 0.00 0.00 0.49", "Mo 0.00 -1.88 -0.02", "Mo -1.63 0.94 -0.02", "Mo 1.63 0.94 -0.02", "Te 1.68 -2.97 1.78", "Te -1.68 -2.97 1.78", "Te -1.73 2.94 1.78", "Te 3.42 0.03 1.78", "Te -3.42 0.03 1.78", "Te 1.73 2.94 1.78", "Te 1.72 -2.98 -1.80", "Te 3.44 0.01 -1.80", "Te -1.72 -2.98 -1.80", "Te -3.44 0.01 -1.80", "Te -1.72 2.98 -1.80", "Te 1.72 2.98 -1.80", "Mo 3.46 -2.00 0.00", "Mo -3.46 -2.00 0.00", "Mo 0.00 4.00 0.00"], "next_states_found": [{"higher_by_eV": {"HSE06": 0.41}, "net_spin_μB": 2, "structure": "One C lies 1.36 Å inwards and 0.14 Å sideways from a site of Te, with 3 Mo at 1.94 (×2) and 2.00 Å. A site of Te is empty, and around it Mo–Mo is 3.20, 3.22 and 3.51 Å, against 3.51 Å in the perfect sheet. The two sites are 3.58 Å apart, one above the other."}]}, {"charge": -1, "method": "HSE06", "net_spin_μB": 1, "structure": "One C lies 1.27 Å inwards and 0.06 Å sideways from a site of Te, with 3 Mo at 1.97 Å. A site of Te is empty, and around it Mo–Mo is 3.23 (×2) and 3.39 Å, against 3.51 Å in the perfect sheet. The two sites are 3.58 Å apart, one above the other.", "largest_moments_μB": ["Mo 0.73", "Mo 0.73", "Mo -0.34", "Mo -0.12", "Mo -0.12"], "Bader_charges_e": ["C -1.22"], "one_electron_levels_in_the_gap_eV": {"HSE06": ["0.06: up, filled, 73% on Mo, 24% on Te", "0.51: up, filled, 63% on Mo, 33% on Te", "1.43: up, empty, 74% on Mo, 24% on Te", "0.08: down, filled, 69% on Mo, 26% on Te, 5% on C", "0.21: down, filled, 67% on Mo, 29% on Te"], "r²SCAN+rVV10 with spin–orbit coupling": ["0.00: filled", "0.05: filled", "0.13: filled", "0.52: filled", "0.93: empty"]}, "charge_correction_eV": 0.65, "nearest_atoms": ["C 0.00 0.04 0.51", "Mo 0.00 -1.84 -0.03", "Mo -1.70 0.91 0.02", "Mo 1.69 0.91 0.02", "Te 1.68 -2.97 1.76", "Te -1.68 -2.97 1.76", "Te 1.72 -2.98 -1.79", "Te -1.72 -2.98 -1.79", "Te -1.73 2.93 -1.78", "Te 1.73 2.93 -1.78", "Te -1.72 2.95 1.80", "Te 1.72 2.95 1.80", "Te 3.46 -0.01 1.81", "Te -3.46 -0.01 1.81", "Te 3.46 -0.03 -1.80", "Te -3.46 -0.03 -1.80", "Mo 0.00 4.01 0.00", "Mo -3.49 -2.03 0.00", "Mo 3.49 -2.03 0.01"], "next_states_found": [{"higher_by_eV": {"HSE06": 0.37}, "net_spin_μB": 3, "structure": "One C lies 1.41 Å inwards and 0.05 Å sideways from a site of Te, with 3 Mo at 1.95 (×2) and 2.03 Å. A site of Te is empty, and around it Mo–Mo is 3.32 (×2) and 3.44 Å, against 3.51 Å in the perfect sheet. The two sites are 3.58 Å apart, one above the other."}]}, {"charge": -2, "method": "HSE06", "net_spin_μB": 2, "structure": "One C lies 1.32 Å inwards from a site of Te, with 3 Mo at 1.98 Å. A site of Te is empty, and around it Mo–Mo is 3.34 Å, against 3.51 Å in the perfect sheet. The two sites are 3.58 Å apart, one above the other.", "largest_moments_μB": ["Mo 1.00", "Mo 1.00", "Mo 1.00", "Mo -0.38", "Mo -0.38", "Mo -0.38", "C -0.09"], "Bader_charges_e": ["C -1.21"], "one_electron_levels_in_the_gap_eV": {"HSE06": ["0.59 (×2): up, filled, 62% on Mo, 33% on Te", "0.36 (×2): down, filled, 66% on Mo, 29% on Te"], "r²SCAN+rVV10 with spin–orbit coupling": ["0.09: filled", "0.21: filled", "0.29: filled", "0.63 (×2): filled"]}, "charge_correction_eV": 2.6, "nearest_atoms": ["C 0.00 0.00 0.47", "Mo 1.67 0.96 0.02", "Mo 0.00 -1.93 0.02", "Mo -1.67 0.96 0.02", "Te -1.72 2.98 -1.79", "Te 1.72 -2.98 -1.79", "Te 3.44 0.00 -1.79", "Te 1.72 2.98 -1.79", "Te -1.72 -2.98 -1.79", "Te -3.44 0.00 -1.79", "Te -1.72 2.99 1.81", "Te 1.73 -2.98 1.81", "Te 3.45 0.00 1.81", "Te 1.72 2.99 1.81", "Te -1.73 -2.98 1.81", "Te -3.45 0.00 1.81", "Mo 3.51 -2.03 0.00", "Mo 0.00 4.05 0.00", "Mo -3.51 -2.03 0.00"], "next_states_found": [{"higher_by_eV": {"HSE06": 0.29}, "net_spin_μB": 0, "structure": "One C lies 1.28 Å inwards from a site of Te, with 3 Mo at 1.96 (×2) and 2.02 Å. A site of Te is empty, and around it Mo–Mo is 3.31 Å, against 3.51 Å in the perfect sheet. The two sites are 3.58 Å apart, one above the other. Its moments are opposed (a broken-symmetry state), so this isn't a true gap between multiplets."}]}], "lowest_neutral_shapes_of_the_search": [{"method": "r²SCAN+rVV10, roughly, in the small cell", "above_the_lowest_eV": 0.0, "net_spin_μB": 0, "structure": "One C lies 1.33 Å inwards from a site of Te, with 3 Mo at 1.97 Å. A site of Te is empty, and around it Mo–Mo is 3.30 and 3.32 (×2) Å, against 3.54 Å in the perfect sheet. The two sites are 3.58 Å apart, one above the other."}, {"method": "r²SCAN+rVV10, roughly, in the small cell", "above_the_lowest_eV": 0.78, "net_spin_μB": 0, "structure": "One C lies 1.70 Å inwards and 0.36 Å sideways from a site of Te, with 3 Mo at 1.94 (×2) and 2.08 Å. A site of Te is empty, and around it Mo–Mo is 2.87, 3.39 and 3.77 Å, against 3.54 Å in the perfect sheet. The two sites are 3.58 Å apart, one above the other. Of the host's atoms, these have drawn together: Mo–Mo from 3.54 to 2.87 Å and Mo–Mo from 3.54 to 3.05 Å."}], "run_times": ["r²SCAN+rVV10 single point in our DFT code (36 atoms): 14 s on 4 vCPUs (AMD EPYC).", "r²SCAN+rVV10 rough relaxations of the search, up to eight in turn, in our DFT code, 21 runs (35 atoms): 62 to 1,075 s each on 4 vCPUs (AMD EPYC 9755).", "relaxations with a learned potential, and not DFT (35 atoms): 3 s on one shared H100.", "relaxations with the learned potential PET-MAD, and not DFT (35 atoms): 60 s on 16 vCPUs (Intel Xeon).", "r²SCAN+rVV10 single point in our DFT code, 7 runs (107 to 108 atoms): 43 to 273 s each on 16 vCPUs (AMD EPYC, AMD EPYC 9755, Intel Xeon 6975P-C).", "r²SCAN+rVV10 relaxation in our DFT code, 9 runs (107 atoms): 146 to 425 s each on 16 vCPUs (AMD EPYC 9755, Intel Xeon 6975P-C).", "HSE06 single point in our DFT code (108 atoms): 14 s on one H100.", "HSE06 relaxation in our DFT code, 12 runs (107 atoms): 14 to 39 s each on one H100.", "HSE06 search for a lower electronic state in our DFT code, 5 runs (107 atoms): 53 to 94 s each on one H100.", "r²SCAN+rVV10 search for a lower electronic state in our DFT code, 5 runs (107 atoms): 691 to 1,198 s each on 16 vCPUs (AMD EPYC 9755, Intel Xeon 6975P-C, Intel Xeon Platinum 8259CL).", "screened hybrid single point in our DFT code (108 atoms): 31 s on one H200.", "screened hybrid single point with a search for a lower electronic state in our DFT code, 5 runs (107 atoms): 49 to 156 s each on one H100.", "rev-vdW-DF2 single point in our DFT code (108 atoms): 26 s on 16 vCPUs (AMD EPYC).", "rev-vdW-DF2 relaxation with a search for a lower electronic state in our DFT code, 5 runs (107 atoms): 124 to 511 s each on 16 vCPUs (AMD EPYC 9755, Intel Xeon 6975P-C).", "r²SCAN+rVV10 spin–orbit single point in our DFT code (108 atoms): 15 s on one H200.", "r²SCAN+rVV10 spin–orbit single point with a search for a lower electronic state in our DFT code, 5 runs (107 atoms): 24 to 63 s each on one H100."]}